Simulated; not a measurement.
{"formula": "C10H11Cl2NO2", "space_group": "Pc", "property": "Bader charges", "method": {"name": "r²SCAN+rVV10, with Bader's analysis of the density", "program": "our DFT code", "known_error": "In our tests on over 100 crystals, our DFT code's and VASP's mean charges of an element differed by 0.01 e in the median, and by about 0.3 e at most, in perchlorates, where our DFT code's match a calculation with all the electrons."}, "notes": ["Sites are numbered by element in the order of the structure's list, and are given only where an element's atoms differ by 0.05 e or more.", "A Bader charge is not an oxidation state: in a salt it's usually smaller, and in an alloy it also counts how the atoms share the space.", "Our own script averages the atoms' charges, and gives any maximum of the density on a bond between two like atoms of a non-metal or metalloid to those atoms.", "The remaining notes are on the crystal's structure and ground state.", "In a crystal of molecules, the gap in r²SCAN+rVV10 was typically 35 to 45% narrower than by G₀W₀ in our tests."], "values": {"mean_charges_e": {"C": 0.04, "H": 0.07, "O": -0.48, "N": 0.38, "Cl": -0.3}, "charges_of_unlike_sites_e": {"C1": 0.01, "C2": 0.03, "C3": 0.09, "C4": 0.1, "C5": -0.01, "C6": -0.02, "C7": 0.01, "C8": 0.03, "C9": -0.03, "C10": 0.18, "H1": 0.11, "H2": 0.11, "H3": 0.1, "H4": 0.09, "H5": 0.04, "H6": 0.06, "H7": 0.05, "H8": 0.05, "H9": 0.04, "H10": 0.04, "H11": 0.09}, "mean_basin_volumes_Å3": {"C": 9.2, "H": 5.9, "O": 16.2, "N": 6.6, "Cl": 30.5}}, "structure": {"cell": {"a": 8.458, "b": 4.174, "c": 15.308, "beta": 106.71}, "sites": [["C", "2a", 0, 0.0004, 0], ["C", "2a", 0.0081, 0.0725, 0.0906], ["C", "2a", 0.1254, 0.2042, 0.4753], ["C", "2a", 0.1461, 0.0458, 0.6685], ["C", "2a", 0.6046, 0.4156, 0.8652], ["C", "2a", 0.6055, 0.4455, 0.5532], ["C", "2a", 0.7412, 0.2974, 0.9444], ["C", "2a", 0.742, 0.3639, 0.0345], ["C", "2a", 0.8681, 0.1136, 0.9296], ["C", "2a", 0.875, 0.2462, 0.1037], ["H", "2a", 0.0665, 0.3832, 0.4248], ["H", "2a", 0.1262, 0.0091, 0.7346], ["H", "2a", 0.1731, 0.2973, 0.6618], ["H", "2a", 0.2126, 0.3194, 0.5329], ["H", "2a", 0.4834, 0.3538, 0.8723], ["H", "2a", 0.4967, 0.4033, 0.0457], ["H", "2a", 0.6071, 0.3233, 0.3598], ["H", "2a", 0.5686, 0.2519, 0.5037], ["H", "2a", 0.6149, 0.3154, 0.8014], ["H", "2a", 0.6384, 0.3403, 0.6211], ["H", "2a", 0.8642, 0.0548, 0.86], ["O", "2a", 0.7526, 0.1683, 0.2179], ["O", "2a", 0.9746, 0.4574, 0.2499], ["N", "2a", 0.8677, 0.2948, 0.1976], ["Cl", "2a", 0.2502, 0.0285, 0.9192], ["Cl", "2a", 0.3384, 0.1607, 0.1744]], "relaxed_in": "r²SCAN+rVV10", "starting_structure": "a measured one from the Crystallography Open Database"}, "ground_state": {"method": "r²SCAN+rVV10", "program": "our DFT code", "energy_above_hull_meV_per_atom": 353, "magnetic_order": "none"}, "notes_on_the_results": {"notes": ["The remaining notes are on the crystal's structure and ground state.", "Its volume ends 9% smaller and its cell's b ends 8% shorter than in the measured structure from which it began. The calculation leaves out thermal and zero-point expansion."]}, "run_times": {"this_property": ["Our DFT code, r²SCAN+rVV10 single point with Bader charges (52 atoms, 80 k-points): 36 s on 16 vCPUs (AMD EPYC)."]}}